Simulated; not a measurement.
{"formula": "Ti6TaIn5", "space_group": "Cmmm", "property": "orbital make-up of the electronic states", "method": {"name": "r²SCAN, with Löwdin's projections of the states", "program": "our DFT code", "known_error": "In our tests on 61 crystals, our DFT code and VASP agreed within 0.05 eV on a centre and 1 point on a share nine times in ten, but another choice of orbitals often changes a share by 10 to 60% of itself, and typically moves a centre by 0.1 eV, or by 0.3 for an early metal's d and 0.7 for a metal's p."}, "notes": ["Our DFT code projects the states on free atoms' orbitals, made orthogonal by Löwdin's method, and our own script averages over energy, so counts and shares are approximate.", "A shell's centre is the mean energy of the middle 80% of its filled states, over all its element's atoms, and its marks are the means around their 10% and 90% points. Its count includes its share of the bonds, so a formally empty shell has one too.", "Energies are from the Fermi level, and states are counted down to −17 eV. A shell may have gaps between its marks, so its centre is a mean and needn't be a level. Weight in a distant band can pull a mark far out, and the centre too.", "Densities of states are of both spins, and are converged to about 5%, except beside narrow peaks and in dips. Those at the Fermi level are averaged over about 0.1 eV, so beside a steep edge they take in its tail.", "The rest of the states lies in shells that aren't named, such as most elements' outer s, or in no orbital, as between the atoms. Most metals' empty p shells aren't projected on, so their neighbours' counts and shares take in part of that weight.", "These states are calculated without spin–orbit coupling, which would split In 5p and Ta 5d.", "The remaining notes are on the crystal's structure and ground state.", "r²SCAN can give a metal moments that are too large, or that the real one lacks, and can choose the wrong order."], "caution": "The crystal's structure or ground state is in some doubt; see the notes after the results.", "structure": {"cell": {"a": 4.181, "b": 12.946, "c": 8.429}, "sites": [["Ti", "4k", 0, 0, 0.2387], ["Ti", "8n", 0, 0.3373, 0.2414], ["Ta", "2b", 0.5, 0, 0], ["In", "2c", 0.5, 0, 0.5], ["In", "4i", 0, 0.1625, 0], ["In", "4j", 0, 0.1674, 0.5]], "relaxed_in": "r²SCAN", "starting_structure": "a calculated one from the Alexandria database"}, "values": {"filled_shells": {"Ti 3d": {"electrons_per_atom": 2.9, "centre_eV": -1.38, "lower_mark_eV": -3.7, "upper_mark_eV": -0.3}, "Ta 5d": {"electrons_per_atom": 4.1, "centre_eV": -1.53, "lower_mark_eV": -3.9, "upper_mark_eV": -0.4}, "In 5s": {"electrons_per_atom": 1.1, "centre_eV": -6.29, "lower_mark_eV": -8.7, "upper_mark_eV": -3.0}, "In 5p": {"electrons_per_atom": 2.5, "centre_eV": -2.97, "lower_mark_eV": -6.7, "upper_mark_eV": -0.8}}, "states_at_the_fermi_level_per_eV_per_atom": 0.52, "mean_states_per_eV_per_atom_in_ranges_from_the_fermi_level": {"−1.5 to 0 eV": 0.87, "−0.3 to 0 eV": 0.78, "0 to 0.3 eV": 0.61, "0 to 1.5 eV": 0.98}, "shares_at_the_fermi_level_percent": {"Ti 3d": 72, "In 5p": 12, "Ta 5d": 10, "In 5s": 1, "the rest": 5}, "states_at_the_fermi_level_per_eV_per_atom_of_its_element": {"Ti 3d": 0.75, "Ta 5d": 0.64, "In 5s": 0.011, "In 5p": 0.15}}, "ground_state": {"method": "r²SCAN", "program": "our DFT code", "energy_above_hull_meV_per_atom": 41, "magnetic_order": "antiferromagnetic", "kind_of_order_is_decided_in_this_method": false}, "notes_on_the_results": {"notes": ["Within 1.5 eV of the Fermi level the density of states, per eV and atom and averaged over about 0.1 eV, is highest (1.63) at the upper end of that range. Within 1.5 eV of the Fermi level it is lowest (0.52) at +0.05 eV.", "The remaining notes are on the crystal's structure and ground state.", "The magnetic order is undecided, since the lowest states are too close to rank with confidence."]}, "run_times": {"this_property": ["Our DFT code, r²SCAN single point with density of states (24 atoms, 243 k-points, 1,156-point k-mesh for the density of states, spin-polarised): 4.5 min on 16 vCPUs (AMD EPYC)."]}}